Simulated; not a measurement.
{"formula": "SrPtCuAl5", "space_group": "Imm2", "property": "plasma frequency and Fermi velocity", "method": {"name": "r²SCAN", "program": "The DFT code and BoltzTraP2 26.3.1", "known_error": "In our tests on 28 metals, its plasma frequencies missed the measured ones by 13% in the median and were mostly too high, most of all in the magnets Fe and FeSn, at 1.7 and 2.6 times the measured."}, "notes": ["BoltzTraP2 interpolated the bands from 244 irreducible k-points. The sums over the Fermi surface are at 300 K, without spin–orbit coupling. The plasma frequency is Drude's, unscreened. All electrons are taken to have one mean free path λ, which isn't calculated. Correlations that make electrons heavier are left out."], "values": {"plasma_frequency_eV": 5.03, "rms_fermi_velocity_1e5_m_per_s": 8.32, "resistivity_times_mean_free_path_1e-16_ohm_m2": 17.2, "lowest_plasma_frequency_eV": 4.65, "highest_plasma_frequency_eV": 5.62, "resistivity_times_mean_free_path_along_best_axis_1e-16_ohm_m2": 14.0, "resistivity_times_mean_free_path_along_worst_axis_1e-16_ohm_m2": 19.8}, "structure": {"cell": {"a": 4.074, "b": 7.295, "c": 9.907}, "sites": [["Sr", "2a", 0, 0, 0], ["Pt", "2b", 0, 0.5, 0.2342], ["Cu", "2b", 0, 0.5, 0.7543], ["Al", "2b", 0, 0.5, 0.9909], ["Al", "4d", 0, 0.1861, 0.3422], ["Al", "4d", 0, 0.1887, 0.6547]], "relaxed_in": "r²SCAN", "starting_structure": "a calculated one from the Open Quantum Materials Database"}, "ground_state": {"method": "r²SCAN", "program": "dft", "energy_above_hull_meV_per_atom": 9, "magnetic_order": "none"}, "notes_on_the_results": {"notes": ["The plasma frequency is 5.62 eV along a, 4.76 along b and 4.65 along c, with a root mean square of 5.03. On their own k-mesh, these sums have 0.26 states per eV and atom at the Fermi level.", "The resistivity times λ is 14.0 × 10⁻¹⁶ Ω m² along a, 18.8 along b and 19.8 along c, with a harmonic mean of 17.2."]}, "run_times": {"this_property": ["r²SCAN single point with band energies (8 atoms, 288 k-points, bands at 98 k-points): 16 s on 4 vCPUs (AMD EPYC).", "r²SCAN single point with band energies, 2 runs (8 atoms, 288 k-points): 10 s (bands at 244 k-points) and 10 s (bands at 320 k-points) on 16 vCPUs (AMD EPYC).", "BoltzTraP2, band interpolation and Boltzmann transport, 2 runs (8 atoms, 5 bands): 9 s (98 irreducible k-points) and 11 s (244 irreducible k-points) on 4 vCPUs (AMD EPYC).", "Together these used 7.7 vCPU-minutes."]}}